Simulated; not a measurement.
{"molecule": "RhCl2(OH)", "what": "How dichloro(hydroxo)rhodium ionises, takes up an electron and breaks into ions, in the gas", "formula": "HCl2ORh", "ligands": {"OH": "hydroxo"}, "about": "Each species is calculated as one molecule in vacuum, in its lowest form found. Molecules are chosen to fill series, and some have never been made.", "series": ["The ions of MCl2(OH), in the gas", "The ions of RhCl2X, in the gas", "The ions of RhClₙ(OH), in the gas", "The ions of RhCl₃₋ₙ(OH)ₙ, in the gas", "Ions by the loss of Cl from MCl2(OH), in the gas", "Ions by the loss of Cl from RhCl2X, in the gas", "Ions by the loss of OH from MCl2(OH), in the gas", "Ions by the loss of X from RhCl2X, in the gas", "Ions by the loss of OH from RhClₙ(OH), in the gas"], "method": {"program": "PySCF 2.15.1, with density fitting. Our own code converges most of its orbitals, by direct minimisation, moves the atoms, and does some of its sums in a faster order.", "structures": "Relaxed in ωB97X-D3(BJ) and def2-TZVP (def2-SVP on C and H past 12 atoms), with core potentials beyond Kr, and with diffuse s and p functions for an anion. Differences of its forces gave the harmonic vibrations. Hirshfeld's charges and spins rest on spherical, spin-restricted Hartree–Fock atoms in their ground configurations, with fractional fillings.", "search": "A neutral's shapes, conformers and spins were searched with the learned potential OrbMol-v2, and then with DFT. Each ion was relaxed in its likely spins, first in def2-SVP, from the neutral's structure, from forms that the potential proposed and, with up to 8 atoms, from stretched and bent ones. It's the lowest form that any start reached, even if its bonds changed. Other isomers weren't searched for, and may lie lower.", "energies": "Differences of single points on those structures, with all electrons and scalar relativity (X2C), in x2c-TZVPPall with diffuse s, p and d functions (on H, x2c-TZVPall with a diffuse s). Each electronic state is the lowest found in ωB97X-D3(BJ), and the other methods start from it. Open shells are unrestricted, and so is a singlet where that was found to lower it. The main method is ωB97M-V, whose VV10 term is added after convergence, and B2GP-PLYP is a double hybrid. Each species has the spin that is lowest in ωB97M-V, unless all three other functionals put another lower. PBE0, and r²SCAN more so, tend to spread a hole or an extra electron too widely, which makes such ions too stable. An anion counts only if it holds its electron, in ωB97M-V and at its own structure, since the energy of one that doesn't depends on the basis.", "CCSD(T)": "On BHandHLYP's determinant of the same state, in x2c-QZVPPall with diffuse s to f functions (on H, x2c-TZVPPall with diffuse s and p). The empty orbitals are cut to the natural ones with fillings over about 10⁻⁴, and MP2 adds the rest. The valence is correlated, with the outer core of groups 1 to 12 and the filled d shell of groups 13 and 14. It isn't extrapolated to a complete basis.", "shared_terms": "Every method's value includes the same spin–orbit shift, from two-component X2C with Boettger's screening, in a split-valence basis, with 30% exact and 70% non-collinear Slater exchange, whose spin part is scaled where a transition metal's spin would otherwise change. In tests that scaling itself lowered a state by up to 0.14 eV (2% of an ionisation energy), and which states had it isn't recorded. The shift can also miss much of a degenerate level's lowering, which matters most in small radicals of heavy metals. Adiabatic values and thresholds are for 0 K, with the same unscaled zero-point energies. Vertical ones have none. An affinity is positive where the anion lies below the neutral.", "neutrals_whose_search_was_refined_in_PBE0-D3(BJ)_in_dft": ["RhCl2", "OH"]}, "checks_against_measurements": ["On 24 measured vertical ionisation energies of transition metals' compounds (d⁰ and d¹⁰ halides and oxides, metallocenes and two carbonyls), ωB97M-V is off by a mean of 0.22 eV (2.3%), which passes the limit of 5% that was set beforehand, as do its trends. It had no case like this one, so this counts as unchecked.", "On 23 measured adiabatic ionisation energies of transition metals' compounds (small oxides, carbonyls, Cp compounds and three monofluorides), ωB97M-V is off by a mean of 0.22 eV (2.9%), which passes the limit of 5% that was set beforehand, as do its trends. It had no case like this one, so this counts as unchecked.", "On 36 measured adiabatic electron affinities of transition metals' compounds (mostly oxides and carbonyls, with only two halides), ωB97M-V is off by a mean of 0.20 eV (9.8%), which passes the limit of 12% that was set beforehand, as do its trends. It had no case like this one, so this counts as unchecked.", "On 14 measured vertical detachment energies (two thirds of them of metal halides' closed-shell anions), ωB97M-V is off by a mean of 0.13 eV (2.7%), but that is too few to judge. It gave no value for 1 more. Its mean signed error is -2.0%, and its largest is 0.22 eV. Its differences between related molecules are 17% off, and 5 of the 5 that are clearly not zero have the right sign. The other methods' mean errors are PBE0-D3(BJ) 11.1% on 14, r²SCAN-D4 15.0% on 14, B2GP-PLYP-D3(BJ) 5.4% on 14, CCSD(T) 1.2% on 14.", "On 16 measured thresholds of dissociative ionisation (of halomethanes, three hydrides and three carbonyls), ωB97M-V is off by a mean of 0.25 eV (2.1%), which passes the limit of 3% that was set beforehand, as do its trends. It had no case like this one, so this counts as unchecked.", "Vertical affinities and the other thresholds have no check of their own."], "check_of_the_search": "120 of these molecules, of up to 25 atoms, were drawn at random and calculated again from other starts, with twice the search. Of 63 main-group ones, 59 kept their ionisation energies and adiabatic affinity within 0.05 eV (about 0.5% of an ionisation energy), and in 1 a value changed by over 0.2 eV or only one search found the ion. Of 57 with a transition metal, 54 kept their ionisation energies and adiabatic affinity within 0.05 eV (about 0.5% of an ionisation energy), and in none a value changed by over 0.2 eV or only one search found the ion.", "check_in_a_second_code": "Psi4 1.11 repeated ωB97M-V's single points for 56 small molecules drawn at random, from its own first guess and with no search for the electronic state. Of 99 adiabatic ionisation energies and affinities, 88 agree within 0.02 eV (about 0.2% of an ionisation energy, or 1% of an affinity), and 9 differ by over 0.1 eV. In 8 of those Psi4's total energies are the higher, as they would be if it stopped in a higher state. The median difference is 0.3 meV. ", "doubts": ["Some of these results are doubtful; see the notes after them."], "ionisation": {"vertical_ionisation_energy": {"eV": {"ωB97M-V": 10.02, "PBE0-D3(BJ)": 9.72, "r²SCAN-D4": 9.38, "B2GP-PLYP-D3(BJ)": 9.74, "CCSD(T)": 9.77}, "agreement": "They agree on its sign, and span 0.64 eV (6% of ωB97M-V's).", "of_which_eV": {"spin–orbit": -0.03}}, "adiabatic_ionisation_energy": {"eV": {"ωB97M-V": 9.94, "PBE0-D3(BJ)": 9.67, "r²SCAN-D4": 9.4, "B2GP-PLYP-D3(BJ)": 9.59, "CCSD(T)": 9.77}, "agreement": "They agree on its sign, and span 0.54 eV (5% of ωB97M-V's).", "of_which_eV": {"zero-point": 0.0, "spin–orbit": -0.01}}, "the_ion's_relaxation_from_the_neutral's_structure_in_ωB97M-V_eV": -0.09, "the_orbital_that_is_emptied_in_ωB97M-V": {"percent_on": {"Rh 4d": 56, "Cl 3p": 35, "O 2p": 9}, "rms_radius_Å": 1.7, "without_that_electron_it_is_a": "doublet"}}, "attachment": {"vertical_electron_affinity": {"eV": {"ωB97M-V": 2.56, "PBE0-D3(BJ)": 2.45, "r²SCAN-D4": 2.27, "B2GP-PLYP-D3(BJ)": 2.32, "CCSD(T)": 2.45}, "agreement": "They agree on its sign, and span 0.29 eV (11% of ωB97M-V's).", "of_which_eV": {"spin–orbit": 0.04}}, "adiabatic_electron_affinity": {"eV": {"ωB97M-V": 3.71, "PBE0-D3(BJ)": 3.51, "r²SCAN-D4": 3.34, "B2GP-PLYP-D3(BJ)": 3.43, "CCSD(T)": 3.57}, "agreement": "They agree on its sign, and span 0.37 eV (10% of ωB97M-V's).", "of_which_eV": {"zero-point": 0.02, "spin–orbit": 0.01}}, "anion's_vertical_detachment_energy": {"eV": {"ωB97M-V": 3.97, "PBE0-D3(BJ)": 3.68, "r²SCAN-D4": 3.44, "B2GP-PLYP-D3(BJ)": 3.78, "CCSD(T)": 3.87}, "agreement": "They agree on its sign, and span 0.53 eV (13% of ωB97M-V's).", "of_which_eV": {"spin–orbit": -0.03}}, "the_ion's_relaxation_from_the_neutral's_structure_in_ωB97M-V_eV": -1.18, "the_extra_electron's_orbital_in_the_relaxed_anion_in_ωB97M-V": {"percent_on": {"Rh 4d": 75, "Cl 3p": 14, "Rh 5s": 6}, "rms_radius_Å": 1.4, "without_that_electron_it_is_a": "triplet"}}, "breaking": {"a_threshold_is": "The least energy that an electron has to bring, for two parts at rest in their lowest forms. An ion can appear later than that, since no barrier or rate of breaking is calculated, and attachment happens only at the molecule's resonances, which aren't calculated either. A negative threshold means that the step gives out energy. To break a bond into neutrals or an ion pair, an electron usually has to excite the molecule first, which can take several eV more than the energy given. Only the breaks that are listed were calculated, and another, such as one within a ligand or the loss of H2 or HX, may need less.", "breaks": [{"parts": [{"species": "RhCl(OH)", "name": "chloro(hydroxo)rhodium", "spins": {"RhCl(OH)": "quartet", "RhCl(OH)⁺": "triplet", "RhCl(OH)⁻": "triplet"}, "in_ωB97M-V_eV": {"adiabatic ionisation energy": 9.8, "adiabatic electron affinity": 2.62}}, {"species": "Cl", "name": "chlorine atom", "spins": {"Cl": "doublet", "Cl⁺": "triplet", "Cl⁻": "singlet"}, "in_ωB97M-V_eV": {"adiabatic ionisation energy": 12.99, "adiabatic electron affinity": 3.59}}], "thresholds": [{"bond dissociation energy at 0 K": "RhCl2(OH) → RhCl(OH) + Cl", "eV": {"ωB97M-V": 2.24, "PBE0-D3(BJ)": 2.35, "r²SCAN-D4": 2.71, "B2GP-PLYP-D3(BJ)": 2.45, "CCSD(T)": 2.4}, "agreement": "They agree on its sign, and span 0.47 eV (21% of ωB97M-V's).", "of_which_eV": {"zero-point": -0.09, "spin–orbit": -0.03}}, {"dissociative ionisation": "e⁻ + RhCl2(OH) → RhCl(OH)⁺ + Cl + 2 e⁻", "eV": {"ωB97M-V": 12.04, "PBE0-D3(BJ)": 11.99, "r²SCAN-D4": 12.08, "B2GP-PLYP-D3(BJ)": 12.02, "CCSD(T)": 12.06}, "agreement": "They agree on its sign, and span 0.09 eV (1% of ωB97M-V's).", "of_which_eV": {"zero-point": -0.05, "spin–orbit": -0.07}, "dissociation_energy_of_RhCl2(OH)⁺_into_these_in_ωB97M-V_eV": 2.1}, {"dissociative ionisation": "e⁻ + RhCl2(OH) → RhCl(OH) + Cl⁺ + 2 e⁻", "eV": {"ωB97M-V": 15.23, "PBE0-D3(BJ)": 15.32, "r²SCAN-D4": 15.73, "B2GP-PLYP-D3(BJ)": 15.33, "CCSD(T)": 15.3}, "agreement": "They agree on its sign, and span 0.50 eV (3% of ωB97M-V's).", "of_which_eV": {"zero-point": -0.09, "spin–orbit": -0.01}, "dissociation_energy_of_RhCl2(OH)⁺_into_these_in_ωB97M-V_eV": 5.28}, {"dissociative attachment": "e⁻ + RhCl2(OH) → RhCl(OH)⁻ + Cl", "eV": {"ωB97M-V": -0.38, "PBE0-D3(BJ)": -0.13, "r²SCAN-D4": 0.17, "B2GP-PLYP-D3(BJ)": -0.23, "CCSD(T)": -0.31}, "agreement": "They disagree on its sign, and span 0.55 eV (145% of ωB97M-V's).", "of_which_eV": {"zero-point": -0.1, "spin–orbit": -0.06}, "dissociation_energy_of_RhCl2(OH)⁻_into_these_in_ωB97M-V_eV": 3.33}, {"dissociative attachment": "e⁻ + RhCl2(OH) → RhCl(OH) + Cl⁻", "eV": {"ωB97M-V": -1.34, "PBE0-D3(BJ)": -1.17, "r²SCAN-D4": -0.86, "B2GP-PLYP-D3(BJ)": -1.06, "CCSD(T)": -1.12}, "agreement": "They agree on its sign, and span 0.48 eV (36% of ωB97M-V's).", "of_which_eV": {"zero-point": -0.09, "spin–orbit": 0.01}, "dissociation_energy_of_RhCl2(OH)⁻_into_these_in_ωB97M-V_eV": 2.37}, {"ion pair": "e⁻ + RhCl2(OH) → RhCl(OH)⁺ + Cl⁻ + e⁻", "eV": {"ωB97M-V": 8.45, "PBE0-D3(BJ)": 8.47, "r²SCAN-D4": 8.51, "B2GP-PLYP-D3(BJ)": 8.51, "CCSD(T)": 8.54}, "agreement": "They agree on its sign, and span 0.09 eV (1% of ωB97M-V's).", "of_which_eV": {"zero-point": -0.05, "spin–orbit": -0.03}}]}, {"parts": [{"species": "RhCl2", "name": "rhodium dichloride", "spins": {"RhCl2": "quartet", "RhCl2⁺": "quintet", "RhCl2⁻": "triplet"}, "in_ωB97M-V_eV": {"adiabatic ionisation energy": 10.34, "adiabatic electron affinity": 3.38}}, {"species": "OH", "name": "hydroxyl radical", "spins": {"OH": "doublet", "OH⁺": "triplet", "OH⁻": "singlet"}, "in_ωB97M-V_eV": {"adiabatic ionisation energy": 12.98, "adiabatic electron affinity": 1.7}}], "thresholds": [{"bond dissociation energy at 0 K": "RhCl2(OH) → RhCl2 + OH", "eV": {"ωB97M-V": 2.09, "PBE0-D3(BJ)": 2.1, "r²SCAN-D4": 2.43, "B2GP-PLYP-D3(BJ)": 2.4, "CCSD(T)": 2.3}, "agreement": "They agree on its sign, and span 0.34 eV (16% of ωB97M-V's).", "of_which_eV": {"zero-point": -0.16, "spin–orbit": 0.0}}, {"dissociative ionisation": "e⁻ + RhCl2(OH) → RhCl2⁺ + OH + 2 e⁻", "eV": {"ωB97M-V": 12.43, "PBE0-D3(BJ)": 12.1, "r²SCAN-D4": 12.11, "B2GP-PLYP-D3(BJ)": 12.31, "CCSD(T)": 12.43}, "agreement": "They agree on its sign, and span 0.33 eV (3% of ωB97M-V's).", "of_which_eV": {"zero-point": -0.15, "spin–orbit": -0.04}, "dissociation_energy_of_RhCl2(OH)⁺_into_these_in_ωB97M-V_eV": 2.49}, {"dissociative ionisation": "e⁻ + RhCl2(OH) → RhCl2 + OH⁺ + 2 e⁻", "eV": {"ωB97M-V": 15.07, "PBE0-D3(BJ)": 15.06, "r²SCAN-D4": 15.43, "B2GP-PLYP-D3(BJ)": 15.33, "CCSD(T)": 15.23}, "agreement": "They agree on its sign, and span 0.37 eV (2% of ωB97M-V's).", "of_which_eV": {"zero-point": -0.2, "spin–orbit": 0.0}, "dissociation_energy_of_RhCl2(OH)⁺_into_these_in_ωB97M-V_eV": 5.12}, {"dissociative attachment": "e⁻ + RhCl2(OH) → RhCl2⁻ + OH", "eV": {"ωB97M-V": -1.29, "PBE0-D3(BJ)": -1.07, "r²SCAN-D4": -0.75, "B2GP-PLYP-D3(BJ)": -1.06, "CCSD(T)": -1.08}, "agreement": "They agree on its sign, and span 0.54 eV (42% of ωB97M-V's).", "of_which_eV": {"zero-point": -0.17, "spin–orbit": -0.03}, "dissociation_energy_of_RhCl2(OH)⁻_into_these_in_ωB97M-V_eV": 2.43}, {"dissociative attachment": "e⁻ + RhCl2(OH) → RhCl2 + OH⁻", "eV": {"ωB97M-V": 0.39, "PBE0-D3(BJ)": 0.53, "r²SCAN-D4": 0.82, "B2GP-PLYP-D3(BJ)": 0.66, "CCSD(T)": 0.52}, "agreement": "They agree on its sign, and span 0.43 eV (110% of ωB97M-V's).", "of_which_eV": {"zero-point": -0.15, "spin–orbit": 0.0}, "dissociation_energy_of_RhCl2(OH)⁻_into_these_in_ωB97M-V_eV": 4.1}, {"ion pair": "e⁻ + RhCl2(OH) → RhCl2⁺ + OH⁻ + e⁻", "eV": {"ωB97M-V": 10.73, "PBE0-D3(BJ)": 10.52, "r²SCAN-D4": 10.5, "B2GP-PLYP-D3(BJ)": 10.57, "CCSD(T)": 10.65}, "agreement": "They agree on its sign, and span 0.23 eV (2% of ωB97M-V's).", "of_which_eV": {"zero-point": -0.15, "spin–orbit": -0.04}}]}], "notes": ["In ωB97M-V the lowest dissociative ionisation here is e⁻ + RhCl2(OH) → RhCl(OH)⁺ + Cl + 2 e⁻, at 12.04 eV. It's the lowest in the other methods too.", "In ωB97M-V the lowest dissociative attachment here is e⁻ + RhCl2(OH) → RhCl(OH) + Cl⁻, at -1.34 eV. It's the lowest in the other methods too."]}, "structures": [{"species": "RhCl2(OH)", "spin": "singlet", "spins_relaxed": ["singlet", "triplet", "quintet"], "electronic_energies_of_other_low_spins_over_this_one_eV": {"triplet": {"ωB97M-V": 0.12, "PBE0-D3(BJ)": 0.01, "r²SCAN-D4": -0.03, "B2GP-PLYP-D3(BJ)": 0.19}}, "starts_relaxed": {"by the learned potential": 78, "by DFT": 17}, "in_ωB97X-D3(BJ)": {"parts": [{"part": "Rh", "count": 1, "Hirshfeld_charge_e": 0.5}, {"part": "Cl", "count": 2, "distances_Å": {"Rh–Cl": 2.171}, "Hirshfeld_charge_e": -0.2}, {"part": "OH", "count": 1, "distances_Å": {"Rh–O": 1.809}, "Hirshfeld_charge_e": -0.11}], "angles_degrees": {"Cl–Rh–Cl": [103], "Cl–Rh–O": [115, 116]}, "zero_point_energy_eV": 0.445, "harmonic_wavenumbers_cm⁻¹": "99 102 108 416 421 549 729 956 3803", "atoms_Å": "Rh 0.000 0.000 0.000; Cl 2.006 -0.333 -0.760; Cl -1.155 0.342 -1.805; O -0.146 1.275 1.275; H 0.135 2.158 0.999"}}, {"species": "RhCl2(OH)⁺", "spin": "doublet", "⟨S²⟩_in_ωB97M-V": 0.77, "spins_relaxed": ["doublet", "quartet", "sextet"], "electronic_energies_of_other_low_spins_over_this_one_eV": {"quartet": {"ωB97M-V": 0.27, "PBE0-D3(BJ)": 0.1, "r²SCAN-D4": 0.0, "B2GP-PLYP-D3(BJ)": 0.17}}, "starts_relaxed": {"by the learned potential": 48, "by DFT": 15}, "in_ωB97X-D3(BJ)": {"parts": [{"part": "Rh", "count": 1, "Hirshfeld_charge_e": 0.78, "Hirshfeld_spin": 0.58}, {"part": "Cl", "count": 2, "distances_Å": {"Rh–Cl": 2.113}, "Hirshfeld_charge_e": 0.07, "Hirshfeld_spin": 0.15}, {"part": "OH", "count": 1, "distances_Å": {"Rh–O": 1.774}, "Hirshfeld_charge_e": 0.07, "Hirshfeld_spin": 0.11}], "angles_degrees": {"Cl–Rh–Cl": [102], "Cl–Rh–O": [112]}, "zero_point_energy_eV": 0.446, "harmonic_wavenumbers_cm⁻¹": "92 122 137 426 450 466 795 1019 3683", "atoms_Å": "Rh 0.000 0.000 0.000; Cl 1.943 -0.286 -0.779; Cl -1.153 0.230 -1.756; O -0.094 1.430 1.046; H 0.175 2.283 0.653"}}, {"species": "RhCl2(OH)⁻", "spin": "doublet", "⟨S²⟩_in_ωB97M-V": 0.76, "spins_relaxed": ["doublet", "quartet"], "electronic_energies_of_other_low_spins_over_this_one_eV": {"quartet": {"ωB97M-V": 0.38, "PBE0-D3(BJ)": 0.32, "r²SCAN-D4": 0.34, "B2GP-PLYP-D3(BJ)": 0.35}}, "starts_relaxed": {"by the learned potential": 44, "by DFT": 16}, "in_ωB97X-D3(BJ)": {"parts": [{"part": "Rh", "count": 1, "Hirshfeld_charge_e": 0.22, "Hirshfeld_spin": 0.83}, {"part": "Cl", "count": 1, "distances_Å": {"Rh–Cl": 2.28}, "Hirshfeld_charge_e": -0.41, "Hirshfeld_spin": -0.01}, {"part": "Cl", "count": 1, "distances_Å": {"Rh–Cl": 2.318}, "Hirshfeld_charge_e": -0.47, "Hirshfeld_spin": 0.06}, {"part": "OH", "count": 1, "distances_Å": {"Rh–O": 1.894}, "Hirshfeld_charge_e": -0.34, "Hirshfeld_spin": 0.12}], "angles_degrees": {"Cl–Rh–Cl": [103], "Cl–Rh–O": [90, 168]}, "zero_point_energy_eV": 0.43, "harmonic_wavenumbers_cm⁻¹": "97 105 223 316 342 498 620 925 3813", "atoms_Å": "Rh 0.000 0.000 0.000; Cl 2.044 -0.997 0.159; Cl -0.719 -0.626 -2.112; O 0.226 0.706 1.743; H 1.079 0.422 2.093"}}], "notes_on_the_results": {"doubts": ["CCSD(T) is unsure, since its triples move it by 0.62 eV for e⁻ + RhCl2(OH) → RhCl2 + OH⁺ + 2 e⁻ (and over 0.6 eV for 1 more threshold).", "The methods disagree on the spin of RhCl2(OH): the triplet is lower in r²SCAN-D4, by up to 0.03 eV. The relaxed RhCl2(OH) is taken as the singlet in every method.", "The methods disagree on the spin of RhCl2⁺: the triplet is lower in ωB97M-V, by up to 0.05 eV. The relaxed RhCl2⁺ is taken as the quintet in every method.", "In the reference determinant of B2GP-PLYP-D3(BJ), RhCl2(OH)⁺ at the neutral's structure is a mixture of spins (⟨S²⟩ is 0.91, against 0.75 for a pure doublet), which makes B2GP-PLYP-D3(BJ) less sure.", "In the reference determinant of B2GP-PLYP-D3(BJ), RhCl2(OH)⁻ at the neutral's structure is a mixture of spins (⟨S²⟩ is 0.94, against 0.75 for a pure doublet), which makes B2GP-PLYP-D3(BJ) less sure."]}, "run_times": ["search over shapes, conformers and spins, with the learned potential OrbMol-v2, 2 runs (4 to 5 atoms): 25 to 38 s each on 4 vCPUs (AMD EPYC).", "ωB97X-D3(BJ) relaxations of a neutral species, with its vibrations, and its single points in four functionals and with spin–orbit coupling, and its ions at that structure, its Hartree–Fock orbitals and its dipole in small fields, in PySCF, 5 runs (1 to 5 atoms): 20 to 1,183 s each on 4 vCPUs (AMD EPYC, Intel Xeon).", "CCSD(T) in a quadruple-zeta basis, in PySCF, 6 runs (5 atoms): 190 to 1,449 s each on 16 vCPUs (AMD EPYC, Intel Xeon).", "search over the ions' shapes, conformers and spins, with the learned potential OrbMol-v2, 3 runs (3 to 5 atoms): 26 to 40 s each on 4 vCPUs (AMD EPYC).", "ωB97X-D3(BJ) relaxations of a cation, with its vibrations, and its single points in four functionals and with spin–orbit coupling, in PySCF, 5 runs (1 to 5 atoms): 14 to 1,262 s each on 4 vCPUs (AMD EPYC).", "ωB97X-D3(BJ) relaxations of an anion, with its vibrations, and its single points in four functionals and with spin–orbit coupling, in PySCF, 5 runs (1 to 5 atoms): 13 to 1,530 s each on 4 vCPUs (AMD EPYC).", "CCSD(T) in a quadruple-zeta basis, in PySCF, 12 runs (3 to 4 atoms): 198 to 671 s each on 8 vCPUs (AMD EPYC, Intel Xeon).", "CCSD(T) in a quadruple-zeta basis, in PySCF, 6 runs (1 to 2 atoms): 6 to 10 s each on 4 vCPUs (AMD EPYC)."]}